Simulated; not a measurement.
{"formula": "MgGa9Al2", "space_group": "P6/mmm", "property": "orbital make-up of the electronic states", "method": {"name": "r²SCAN, with Löwdin's projections of the states", "program": "our DFT code", "known_error": "In our tests on 61 crystals, our DFT code and VASP agreed within 0.05 eV on a centre and 1 point on a share nine times in ten, but another choice of orbitals often changes a share by 10 to 60% of itself, and typically moves a centre by 0.1 eV, or by 0.3 for an early metal's d and 0.7 for a metal's p."}, "notes": ["Our DFT code projects the states on free atoms' orbitals, made orthogonal by Löwdin's method, and our own script averages over energy, so counts and shares are approximate.", "A shell's centre is the mean energy of the middle 80% of its filled states, over all its element's atoms, and its marks are the means around their 10% and 90% points. Its count includes its share of the bonds, so a formally empty shell has one too.", "Energies are from the Fermi level, and states are counted down to −17 eV. A shell may have gaps between its marks, so its centre is a mean and needn't be a level. Weight in a distant band can pull a mark far out, and the centre too.", "Densities of states are of both spins, and are converged to about 5%, except beside narrow peaks and in dips. Those at the Fermi level are averaged over about 0.1 eV, so beside a steep edge they take in its tail.", "The rest of the states lies in shells that aren't named, such as most elements' outer s, or in no orbital, as between the atoms. Most metals' empty p shells aren't projected on, so their neighbours' counts and shares take in part of that weight."], "caution": "The crystal's structure or ground state is in some doubt; see the notes after the results.", "values": {"filled_shells": {"Ga 4s": {"electrons_per_atom": 1.2, "centre_eV": -5.33, "lower_mark_eV": -10.0, "upper_mark_eV": -1.1}, "Ga 4p": {"electrons_per_atom": 1.9, "centre_eV": -4.27, "lower_mark_eV": -9.2, "upper_mark_eV": -0.7}, "Al 3p": {"electrons_per_atom": 1.9, "centre_eV": -4.77, "lower_mark_eV": -9.7, "upper_mark_eV": -0.9}}, "states_at_the_fermi_level_per_eV_per_atom": 0.42, "mean_states_per_eV_per_atom_in_ranges_from_the_fermi_level": {"−1.5 to 0 eV": 0.36, "−0.3 to 0 eV": 0.37, "0 to 0.3 eV": 0.41, "0 to 1.5 eV": 0.39}, "shares_at_the_fermi_level_percent": {"Ga 4p": 56, "Ga 4s": 21, "Al 3p": 10, "the rest": 13}, "states_at_the_fermi_level_per_eV_per_atom_of_its_element": {"Ga 4s": 0.12, "Ga 4p": 0.31, "Al 3p": 0.25}}, "structure": {"cell": {"a": 9.165, "c": 2.944}, "sites": [["Mg", "1a", 0, 0, 0], ["Ga", "3f", 0.5, 0, 0], ["Ga", "6m", 0.1746, 0.3492, 0.5], ["Al", "2c", "1/3", "2/3", 0]], "relaxed_in": "r²SCAN", "starting_structure": "a calculated one from the Alexandria database"}, "ground_state": {"method": "r²SCAN", "program": "our DFT code", "energy_above_hull_meV_per_atom": 144, "magnetic_order": "none"}, "notes_on_the_results": {"notes": ["Within 1.5 eV of the Fermi level the density of states, per eV and atom and averaged over about 0.1 eV, is highest (0.45) at +1.05 eV. Within 1.5 eV of the Fermi level it is lowest (0.32) at −1.45 eV.", "The remaining notes are on the crystal's structure and ground state.", "Another structure of this formula, one from Alexandria in space group P4/mmm, lies 28 meV per atom below the crystal."]}, "run_times": {"this_property": ["Our DFT code, r²SCAN single point with density of states (12 atoms, 300 k-points, 1,782-point k-mesh for the density of states): 16 s on 16 vCPUs (AMD EPYC)."]}}